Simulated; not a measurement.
{"formula": "C15H11AgCl3N5O3", "space_group": "P-1", "property": "orbital make-up of the electronic states", "method": {"name": "r²SCAN+rVV10, with Löwdin's projections of the states", "program": "our DFT code", "known_error": "In our tests on 61 crystals, our DFT code and VASP agreed within 0.05 eV on a centre and 1 point on a share nine times in ten, but another choice of orbitals often changes a share by 10 to 60% of itself, and typically moves a centre by 0.1 eV, or by 0.3 for an early metal's d and 0.7 for a metal's p."}, "notes": ["Our DFT code projects the states on free atoms' orbitals, made orthogonal by Löwdin's method, and our own script averages over energy, so counts and shares are approximate.", "A shell's centre is the mean energy of the middle 80% of its filled states, over all its element's atoms, and its marks are the means around their 10% and 90% points. Its count includes its share of the bonds, so a formally empty shell has one too.", "Energies are from the valence-band top, and states are counted down to −12 eV. A shell may have gaps between its marks, so its centre is a mean and needn't be a level. Weight in a distant band can pull a mark far out, and the centre too.", "The shares of the highest filled and the lowest empty state are means over any states that are degenerate with them. Those within 0.3 eV can differ, since a flatter band nearby can outweigh that state.", "The rest of the states lies in shells that aren't named, such as most elements' outer s, or in no orbital, as between the atoms. Most metals' empty p shells aren't projected on, so their neighbours' counts and shares take in part of that weight.", "The remaining notes are on the crystal's structure and ground state.", "r²SCAN+rVV10 puts Cu's and Ag's filled d levels too high, so such a compound's gap is typically 0.6 to 1.1 eV too narrow, and can close."], "caution": "Some of these results are doubtful; see the notes after them.", "values": {"filled_shells": {"Ag 4d": {"electrons_per_atom": 9.9, "centre_eV": -1.85, "lower_mark_eV": -3.5, "upper_mark_eV": -0.6}, "C 2p": {"electrons_per_atom": 2.6, "centre_eV": -5.64, "lower_mark_eV": -9.6, "upper_mark_eV": -2.0}, "O 2p": {"electrons_per_atom": 4.5, "centre_eV": -3.67, "lower_mark_eV": -8.7, "upper_mark_eV": -0.9}, "N 2p": {"electrons_per_atom": 2.8, "centre_eV": -5.25, "lower_mark_eV": -8.7, "upper_mark_eV": -1.4}, "H 1s": {"electrons_per_atom": 0.7, "centre_eV": -6.57, "lower_mark_eV": -10.1, "upper_mark_eV": -3.6}, "Cl 3p": {"electrons_per_atom": 5.1, "centre_eV": -3.77, "lower_mark_eV": -7.3, "upper_mark_eV": -2.3}}, "shares_within_0.3_eV_of_the_valence_band_top_percent": {"Ag 4d": 44, "N 2p": 25, "O 2p": 12, "C 2p": 5, "H 1s": 1, "the rest": 12}, "shares_within_0.3_eV_of_the_conduction_band_bottom_percent": {"C 2p": 59, "N 2p": 35, "Ag 4d": 1, "the rest": 3}, "shares_of_the_highest_filled_state_percent": {"Ag 4d": 45, "N 2p": 25, "O 2p": 12, "C 2p": 5, "H 1s": 1, "the rest": 12}, "shares_of_the_lowest_empty_state_percent": {"C 2p": 56, "N 2p": 38, "Ag 4d": 2, "the rest": 3}}, "structure": {"cell": {"a": 8.099, "b": 9.499, "c": 12.378, "alpha": 79.38, "beta": 83.81, "gamma": 64.53}, "sites": [["Ag", "2i", 0.0816, 0.2972, 0.4549], ["C", "2i", 0.1177, 0.7642, 0.3223], ["C", "2i", 0.1592, 0.2279, 0.0136], ["C", "2i", 0.2173, 0.739, 0.2236], ["C", "2i", 0.2242, 0.4836, 0.2621], ["C", "2i", 0.2783, 0.5916, 0.1925], ["C", "2i", 0.3495, 0.9404, 0.4392], ["C", "2i", 0.3623, 0.6525, 0.996], ["C", "2i", 0.3692, 0.1743, 0.6578], ["C", "2i", 0.3916, 0.5457, 0.0938], ["C", "2i", 0.3843, 0.0207, 0.6878], ["C", "2i", 0.422, 0.623, 0.5612], ["C", "2i", 0.4207, 0.4781, 0.6036], ["C", "2i", 0.4696, 0.6072, 0.903], ["C", "2i", 0.4955, 0.8027, 0.4118], ["C", "2i", 0.5003, 0.6472, 0.4569], ["O", "2i", 0.0397, 0.6861, 0.7437], ["O", "2i", 0.0428, 0.8833, 0.6238], ["O", "2i", 0.0743, 0.8771, 0.7974], ["N", "2i", 0.0526, 0.8153, 0.7224], ["N", "2i", 0.0776, 0.6538, 0.3872], ["N", "2i", 0.1282, 0.5136, 0.3552], ["N", "2i", 0.3411, 0.0844, 0.4057], ["N", "2i", 0.4765, 0.1051, 0.3438], ["H", "2i", 0.0351, 0.2782, 0.0636], ["H", "2i", 0.0667, 0.877, 0.3515], ["H", "2i", 0.2473, 0.8329, 0.1747], ["H", "2i", 0.2342, 0.9351, 0.4902], ["H", "2i", 0.2526, 0.7699, 0.992], ["H", "2i", 0.2582, 0.3679, 0.2419], ["H", "2i", 0.2522, 0.2722, 0.6859], ["H", "2i", 0.2786, -0.0046, 0.7375], ["H", "2i", 0.3667, 0.7175, 0.61], ["H", "2i", 0.3616, 0.4619, 0.6853], ["H", "2i", 0.4438, 0.69, 0.8269], ["Cl", "2i", 0.1358, 0.0949, 0.9398], ["Cl", "2i", 0.189, 0.3821, 0.9212], ["Cl", "2i", 0.3423, 0.1259, 0.1047]], "relaxed_in": "r²SCAN+rVV10", "starting_structure": "a measured one from the Crystallography Open Database"}, "ground_state": {"method": "r²SCAN+rVV10", "program": "our DFT code", "energy_above_hull_meV_per_atom": 462, "magnetic_order": "none"}, "notes_on_the_results": {"notes": ["What a shell has below the lowest energy that is counted, as in the 2s bands of N, O and F, is left out, so its count can be short. That limit may run through a band here, so the marks and centres of H 1s may depend on it."]}, "run_times": {"this_property": ["Our DFT code, r²SCAN+rVV10 single point with density of states (76 atoms, 36 k-points, 280-point k-mesh for the density of states): 7.6 min on 16 vCPUs (AMD EPYC)."]}}